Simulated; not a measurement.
{"formula": "Er2Ni2Pb", "space_group": "Cmmm", "property": "orbital make-up of the electronic states", "method": {"name": "r²SCAN, with Löwdin's projections of the states", "program": "our DFT code", "known_error": "In our tests on 61 crystals, our DFT code and VASP agreed within 0.05 eV on a centre and 1 point on a share nine times in ten, but another choice of orbitals often changes a share by 10 to 60% of itself, and typically moves a centre by 0.1 eV, or by 0.3 for an early metal's d and 0.7 for a metal's p."}, "notes": ["Our DFT code projects the states on free atoms' orbitals, made orthogonal by Löwdin's method, and our own script averages over energy, so counts and shares are approximate.", "A shell's centre is the mean energy of the middle 80% of its filled states, over all its element's atoms, and its marks are the means around their 10% and 90% points. Its count includes its share of the bonds, so a formally empty shell has one too.", "Energies are from the Fermi level, and states are counted down to −12 eV, or −17 for Er 5d, Pb 6s and Pb 6p. A shell may have gaps between its marks, so its centre is a mean and needn't be a level. Weight in a distant band can pull a mark far out, and the centre too.", "Densities of states are of both spins, and are converged to about 5%, except beside narrow peaks and in dips. Those at the Fermi level are averaged over about 0.1 eV, so beside a steep edge they take in its tail.", "The rest of the states lies in shells that aren't named, such as most elements' outer s, or in no orbital, as between the atoms. Most metals' empty p shells aren't projected on, so their neighbours' counts and shares take in part of that weight.", "The d shell of Er is wide enough to take in part of the neighbours' states, so its weight in the filled states and at the Fermi level can be too high.", "These states are calculated without spin–orbit coupling, which would split Pb 6p.", "The remaining notes are on the crystal's structure and ground state.", "Er is calculated as trivalent, with its 4f electrons held in the core, so their moment and levels are left out. Its PAW file is pslibrary's, regenerated with an added f projector that was set by agreement with VASP.", "The ground state's values with spin–orbit coupling are our DFT code's without it, plus the changes that VASP finds in r²SCAN, since our DFT code can't add it with our PAW files that hold 4f electrons in the core."], "caution": "The crystal's structure or ground state is in some doubt; see the notes after the results.", "values": {"filled_shells": {"Er 5d": {"electrons_per_atom": 2.2, "centre_eV": -2.45, "lower_mark_eV": -5.5, "upper_mark_eV": -0.5}, "Ni 3d": {"electrons_per_atom": 8.9, "centre_eV": -1.96, "lower_mark_eV": -3.0, "upper_mark_eV": -0.9}, "Pb 6s": {"electrons_per_atom": 1.5, "centre_eV": -9.07, "lower_mark_eV": -10.1, "upper_mark_eV": -5.3}, "Pb 6p": {"electrons_per_atom": 2.9, "centre_eV": -2.55, "lower_mark_eV": -4.9, "upper_mark_eV": -0.6}}, "states_at_the_fermi_level_per_eV_per_atom": 0.57, "mean_states_per_eV_per_atom_in_ranges_from_the_fermi_level": {"−1.5 to 0 eV": 1.06, "−0.3 to 0 eV": 0.57, "0 to 0.3 eV": 0.62, "0 to 1.5 eV": 0.6}, "shares_at_the_fermi_level_percent": {"Er 5d": 35, "Ni 3d": 32, "Pb 6p": 18, "Pb 6s": 1, "the rest": 14}, "states_at_the_fermi_level_per_eV_per_atom_of_its_element": {"Er 5d": 0.5, "Ni 3d": 0.45, "Pb 6s": 0.039, "Pb 6p": 0.5}}, "structure": {"cell": {"a": 3.943, "b": 14.042, "c": 3.621}, "sites": [["Er", "4i", 0, 0.1409, 0], ["Ni", "4j", 0, 0.2992, 0.5], ["Pb", "2c", 0.5, 0, 0.5]], "relaxed_in": "r²SCAN", "starting_structure": "a calculated one from the Open Quantum Materials Database"}, "ground_state": {"method": "r²SCAN", "program": "our DFT code", "energy_above_hull_meV_per_atom": 0, "magnetic_order_without_4f_moments": "none"}, "notes_on_the_results": {"notes": ["Within 1.5 eV of the Fermi level the density of states, per eV and atom and averaged over about 0.1 eV, is highest (2.27) at −1.30 eV. It stays above half of that from −1.83 to −1.12 eV, which reaches beyond those 1.5 eV. Within 1.5 eV of the Fermi level it is lowest (0.54) at +1.15 eV.", "The remaining notes are on the crystal's structure and ground state.", "Learned potentials relaxed some other structures of this formula and put them higher, and DFT didn't calculate them, so one may still be lower."]}, "run_times": {"this_property": ["Our DFT code, r²SCAN single point with density of states (5 atoms, 810 k-points, 5,202-point k-mesh for the density of states): 27 s on 16 vCPUs (AMD EPYC)."]}}